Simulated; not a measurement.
{"formula": "La2Rh4Ge3Sb", "space_group": "P-4m2", "property": "Bader charges", "method": {"name": "r²SCAN, with Bader's analysis of the density", "program": "our DFT code", "known_error": "In our tests on over 100 crystals, our DFT code's and VASP's mean charges of an element differed by 0.01 e in the median, and by about 0.3 e at most, in perchlorates, where our DFT code's match a calculation with all the electrons."}, "notes": ["Sites are numbered by element in the order of the structure's list, and are given only where an element's atoms differ by 0.05 e or more.", "A Bader charge is not an oxidation state: in a salt it's usually smaller, and in an alloy it also counts how the atoms share the space.", "Our own script averages the atoms' charges, and gives any maximum of the density on a bond between two like atoms of a non-metal or metalloid to those atoms.", "Electrons between the atoms, as in an electride, count as an atom's unless the density has a maximum there.", "The values leave out spin–orbit coupling."], "values": {"mean_charges_e": {"La": 1.6, "Rh": -0.82, "Ge": -0.02, "Sb": 0.14}, "charges_of_unlike_sites_e": {"Rh1": -0.65, "Rh2": -0.65, "Rh3": -0.99}, "mean_basin_volumes_Å3": {"La": 21.1, "Rh": 20.2, "Ge": 16.9, "Sb": 20.1}}, "structure": {"cell": {"a": 4.355, "c": 10.202}, "sites": [["La", "2g", 0, 0.5, 0.2485], ["Rh", "1a", 0, 0, 0], ["Rh", "1b", 0.5, 0.5, 0], ["Rh", "2g", 0, 0.5, 0.634], ["Ge", "1c", 0.5, 0.5, 0.5], ["Ge", "2g", 0, 0.5, 0.8761], ["Sb", "1d", 0, 0, 0.5]], "relaxed_in": "r²SCAN", "starting_structure": "a calculated one from the Alexandria database"}, "ground_state": {"method": "r²SCAN", "program": "our DFT code", "energy_above_hull_meV_per_atom": 57, "magnetic_order": "none"}, "run_times": {"this_property": ["Our DFT code, r²SCAN single point with Bader charges (10 atoms, 486 k-points): 50 s on 4 vCPUs (AMD EPYC)."]}}